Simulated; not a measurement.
{"series": "Ions by the loss of F from SiMeFₙ, in the gas", "what_changes": "the number of F ligands, n", "about": "These values are gathered from the members' own records, and the series may have further members that aren't given here. A pair of members is compared in the methods that have both. The methods disagree on it if two put it in opposite orders, each by more than any stated margin, and it's otherwise too close to tell if one is within that margin. Signs are counted likewise. A percentage is null where the mean size is within the margin. Agreement between methods doesn't show that they're right.", "quantities": [{"quantity": "the threshold at 0 K of dissociative attachment, with the electron on what is lost, in eV", "methods_and_checks": ["A threshold is the least energy that an electron has to bring for the parts at rest, with no barrier or resonance calculated, and a negative one means that the step gives out energy. Single points in PySCF, in a triple-zeta basis with diffuse functions (quadruple zeta for CCSD(T)), on ωB97X-D3(BJ) structures, with a shared spin–orbit shift and, unless the value is vertical, zero-point energy. A member may never have been made. Each ion has the lowest form that any start reached. Other isomers weren't searched for, and may lie lower. Thresholds of attachment aren't checked against measurements."], "members": [{"member": "e⁻ + SiMeF → SiMe + F⁻", "ωB97M-V": 3.05, "PBE0-D3(BJ)": 2.88, "r²SCAN-D4": 2.92, "B2GP-PLYP-D3(BJ)": 2.91, "CCSD(T)": 2.97}, {"member": "e⁻ + SiMeF2 → SiMeF + F⁻", "ωB97M-V": 1.68, "PBE0-D3(BJ)": 1.99, "r²SCAN-D4": 2.18, "B2GP-PLYP-D3(BJ)": 1.86, "CCSD(T)": 1.83}, {"member": "e⁻ + SiMeF3 → SiMeF2 + F⁻", "ωB97M-V": 3.74, "PBE0-D3(BJ)": 3.56, "r²SCAN-D4": 3.61, "B2GP-PLYP-D3(BJ)": 3.64, "CCSD(T)": 3.77}], "agreement": {"margin": 0.05, "all methods": {"on_each_member's_sign": {"agree": 3, "disagree": 0}, "on_each_pair's_order": {"agree": 3, "disagree": 0}}, "PBE0-D3(BJ) against ωB97M-V": {"on_each_member's_sign": {"agree": 3, "disagree": 0}, "on_each_pair's_order": {"agree": 3, "disagree": 0}, "mean_difference": -0.0133, "mean_absolute_difference_as_percent_of_the_mean_size": 7.8, "mean_absolute_difference_in_changes_between_members_as_percent_of_their_mean_size": 23.8}, "r²SCAN-D4 against ωB97M-V": {"on_each_member's_sign": {"agree": 3, "disagree": 0}, "on_each_pair's_order": {"agree": 3, "disagree": 0}, "mean_difference": 0.08, "mean_absolute_difference_as_percent_of_the_mean_size": 9.0, "mean_absolute_difference_in_changes_between_members_as_percent_of_their_mean_size": 30.6}, "B2GP-PLYP-D3(BJ) against ωB97M-V": {"on_each_member's_sign": {"agree": 3, "disagree": 0}, "on_each_pair's_order": {"agree": 3, "disagree": 0}, "mean_difference": -0.02, "mean_absolute_difference_as_percent_of_the_mean_size": 5.0, "mean_absolute_difference_in_changes_between_members_as_percent_of_their_mean_size": 15.5}, "CCSD(T) against ωB97M-V": {"on_each_member's_sign": {"agree": 3, "disagree": 0}, "on_each_pair's_order": {"agree": 3, "disagree": 0}, "mean_difference": 0.0333, "mean_absolute_difference_as_percent_of_the_mean_size": 3.1, "mean_absolute_difference_in_changes_between_members_as_percent_of_their_mean_size": 11.2}}}, {"quantity": "the threshold at 0 K of dissociative ionisation, in eV", "methods_and_checks": ["A threshold is the least energy that an electron has to bring for the parts at rest, with no barrier or resonance calculated, and a negative one means that the step gives out energy. Single points in PySCF, in a triple-zeta basis with diffuse functions (quadruple zeta for CCSD(T)), on ωB97X-D3(BJ) structures, with a shared spin–orbit shift and, unless the value is vertical, zero-point energy. A member may never have been made. Each ion has the lowest form that any start reached. Other isomers weren't searched for, and may lie lower. The check that follows covers only the members that are marked as within it. On 16 measured thresholds of dissociative ionisation (of halomethanes, three hydrides and three carbonyls), ωB97M-V is off by a mean of 0.25 eV (2.1%), which passes the limit of 3% that was set beforehand, as do its trends."], "members": [{"member": "e⁻ + SiMeF → SiMe⁺ + F + 2 e⁻", "ωB97M-V": 13.17, "PBE0-D3(BJ)": 13.2, "r²SCAN-D4": 13.38, "B2GP-PLYP-D3(BJ)": 13.21, "CCSD(T)": 13.33}, {"member": "e⁻ + SiMeF2 → SiMeF⁺ + F + 2 e⁻", "ωB97M-V": 13.81, "PBE0-D3(BJ)": 13.85, "r²SCAN-D4": 13.99, "B2GP-PLYP-D3(BJ)": 13.91, "CCSD(T)": 14.03}, {"member": "e⁻ + SiMeF3 → SiMeF2⁺ + F + 2 e⁻", "ωB97M-V": 14.6, "PBE0-D3(BJ)": 14.53, "r²SCAN-D4": 14.67, "B2GP-PLYP-D3(BJ)": 14.63, "CCSD(T)": 14.77}], "agreement": {"margin": 0.05, "all methods": {"on_each_member's_sign": {"agree": 3, "disagree": 0}, "on_each_pair's_order": {"agree": 3, "disagree": 0}}, "PBE0-D3(BJ) against ωB97M-V": {"on_each_member's_sign": {"agree": 3, "disagree": 0}, "on_each_pair's_order": {"agree": 3, "disagree": 0}, "mean_difference": 0.0, "mean_absolute_difference_as_percent_of_the_mean_size": 0.3, "mean_absolute_difference_in_changes_between_members_as_percent_of_their_mean_size": 7.7}, "r²SCAN-D4 against ωB97M-V": {"on_each_member's_sign": {"agree": 3, "disagree": 0}, "on_each_pair's_order": {"agree": 3, "disagree": 0}, "mean_difference": 0.153, "mean_absolute_difference_as_percent_of_the_mean_size": 1.1, "mean_absolute_difference_in_changes_between_members_as_percent_of_their_mean_size": 9.8}, "B2GP-PLYP-D3(BJ) against ωB97M-V": {"on_each_member's_sign": {"agree": 3, "disagree": 0}, "on_each_pair's_order": {"agree": 3, "disagree": 0}, "mean_difference": 0.0567, "mean_absolute_difference_as_percent_of_the_mean_size": 0.4, "mean_absolute_difference_in_changes_between_members_as_percent_of_their_mean_size": 4.9}, "CCSD(T) against ωB97M-V": {"on_each_member's_sign": {"agree": 3, "disagree": 0}, "on_each_pair's_order": {"agree": 3, "disagree": 0}, "mean_difference": 0.183, "mean_absolute_difference_as_percent_of_the_mean_size": 1.3, "mean_absolute_difference_in_changes_between_members_as_percent_of_their_mean_size": 4.2}}}, {"quantity": "the threshold at 0 K of dissociative attachment, with the electron on what remains, in eV", "methods_and_checks": ["A threshold is the least energy that an electron has to bring for the parts at rest, with no barrier or resonance calculated, and a negative one means that the step gives out energy. Single points in PySCF, in a triple-zeta basis with diffuse functions (quadruple zeta for CCSD(T)), on ωB97X-D3(BJ) structures, with a shared spin–orbit shift and, unless the value is vertical, zero-point energy. A member may never have been made. Each ion has the lowest form that any start reached. Other isomers weren't searched for, and may lie lower. Thresholds of attachment aren't checked against measurements."], "members": [{"member": "e⁻ + SiMeF → SiMe⁻ + F", "ωB97M-V": 5.68, "PBE0-D3(BJ)": 5.2, "r²SCAN-D4": 5.21, "B2GP-PLYP-D3(BJ)": 5.51, "CCSD(T)": 5.48}, {"member": "e⁻ + SiMeF2 → SiMeF⁻ + F", "ωB97M-V": 4.75, "PBE0-D3(BJ)": 4.7, "r²SCAN-D4": 4.88, "B2GP-PLYP-D3(BJ)": 4.87, "CCSD(T)": 4.81}, {"member": "e⁻ + SiMeF3 → SiMeF2⁻ + F", "ωB97M-V": 5.36, "PBE0-D3(BJ)": 5.31, "r²SCAN-D4": 5.51, "B2GP-PLYP-D3(BJ)": 5.48, "CCSD(T)": 5.5}], "agreement": {"margin": 0.05, "all methods": {"on_each_member's_sign": {"agree": 3, "disagree": 0}, "on_each_pair's_order": {"agree": 2, "disagree": 1}}, "PBE0-D3(BJ) against ωB97M-V": {"on_each_member's_sign": {"agree": 3, "disagree": 0}, "on_each_pair's_order": {"agree": 2, "disagree": 1}, "mean_difference": -0.193, "mean_absolute_difference_as_percent_of_the_mean_size": 3.7, "mean_absolute_difference_in_changes_between_members_as_percent_of_their_mean_size": 46.2}, "r²SCAN-D4 against ωB97M-V": {"on_each_member's_sign": {"agree": 3, "disagree": 0}, "on_each_pair's_order": {"agree": 2, "disagree": 1}, "mean_difference": -0.0633, "mean_absolute_difference_as_percent_of_the_mean_size": 4.7, "mean_absolute_difference_in_changes_between_members_as_percent_of_their_mean_size": 66.7}, "B2GP-PLYP-D3(BJ) against ωB97M-V": {"on_each_member's_sign": {"agree": 3, "disagree": 0}, "on_each_pair's_order": {"agree": 2, "disagree": 0, "too_close_to_tell": 1}, "mean_difference": 0.0233, "mean_absolute_difference_as_percent_of_the_mean_size": 2.6, "mean_absolute_difference_in_changes_between_members_as_percent_of_their_mean_size": 31.2}, "CCSD(T) against ωB97M-V": {"on_each_member's_sign": {"agree": 3, "disagree": 0}, "on_each_pair's_order": {"agree": 2, "disagree": 0, "too_close_to_tell": 1}, "mean_difference": 0.0, "mean_absolute_difference_as_percent_of_the_mean_size": 2.5, "mean_absolute_difference_in_changes_between_members_as_percent_of_their_mean_size": 36.6}}}]}